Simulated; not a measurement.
{"formula": "MnAsO4", "space_group": "P2_1/c", "property": "magnetic ground state among collinear orders", "method": {"name": "r²SCAN+U (U = 1.7 eV on Mn)", "program": "dft", "known_error": "On oxides and halides with a U in our tests, it told rightly whether a magnet has a net moment or is an antiferromagnet in 158 of 184, missed measured ordered moments by 0.3 μB on average, and gave an order to 10 of 11 that really have none. Its competing phases and elements may have used one too. Put on one zero, their energies agreed within 0.13 meV per atom in nine of ten, but about one magnetic run in fifty ended in another state."}, "notes": ["The moments are spins alone, and a site's is that within a sphere whose radius is about 0.4 of its atom's shortest bond.", "A label such as Mn1 counts that element's sites, in the structure's order.", "In our tests on oxides, the gap in r²SCAN with a U missed measured ones by 0.5 eV on average, and was about as often too wide as too narrow."], "caution": "Some of these results are doubtful; see the notes after them.", "structure": {"cell": {"a": 4.806, "b": 8.964, "c": 7.993, "beta": 122.96}, "sites": [["Mn", "2a", 0, 0, 0], ["Mn", "2d", 0.5, 0, 0.5], ["As", "4e", 0.1825, 0.18, 0.7186], ["O", "4e", 0.1438, 0.1303, 0.2273], ["O", "4e", 0.1734, 0.6238, 0.9871], ["O", "4e", 0.2458, 0.1225, 0.9367], ["O", "4e", 0.4871, 0.6209, 0.7858]], "relaxed_in": "r²SCAN+U (U = 1.7 eV on Mn)", "starting_structure": "a measured one from the Crystallography Open Database"}, "values": {"magnetic_order": "ferromagnetic", "kind_of_order_is_decided_in_this_method": true, "net_moment_μB_per_formula_unit": 4.0, "magnetisation_T": 0.65, "site_moments_μB": {"Mn1": 3.31, "Mn2": 3.32}, "list_of_orders": [{"order": "parallel spins", "energy_meV_per_magnetic_atom": 0}, {"order": "spins opposed in none of the Mn1–Mn2 pairs at 3.36 Å, none of the Mn1–Mn1 pairs at 4.81 Å and half of the Mn1–Mn2 pairs at 5.09 Å", "energy_meV_per_magnetic_atom": 1.2}, {"order": "spins opposed in none of the Mn1–Mn2 pairs at 3.36 Å, half of the Mn1–Mn1 pairs at 4.81 Å and 1/4 of the Mn1–Mn2 pairs at 5.09 Å", "energy_meV_per_magnetic_atom": 1.4}, {"order": "spins opposed in all of the Mn1–Mn2 pairs at 3.36 Å, all of the Mn1–Mn1 pairs at 4.81 Å and half of the Mn1–Mn2 pairs at 5.09 Å", "energy_meV_per_magnetic_atom": 4.8}]}, "ground_state": {"method": "r²SCAN+U", "program": "dft", "energy_above_hull_meV_per_atom": 0}, "notes_on_the_results": {"notes": ["By their coarse meshes of k-points, the list's energies can be several meV off.", "This is the lowest state found from 20 collinear starts. The list's distances and energies, per Mn, are from rougher runs with fewer k-points, on the structure relaxed from parallel spins. With the full k-points, and relaxed only where that promised a gain, the best other state of short period (spins opposed in none of the Mn1–Mn2 pairs at 3.36 Å, none of Mn1–Mn1 at 4.81 Å and all of Mn1–Mn2 at 5.09 Å) lies 2.5 meV per Mn higher. An order that turns over less often, as with two layers up and two down, lies closer to parallel spins, at +1.3 meV per Mn with the full k-points, but isn't counted as the best other state. The list leaves out further states, from +1.5 up.", "The electrons with a U may settle in several states, and this is the lowest that a search found in this cell."]}}